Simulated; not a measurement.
{"formula": "NaHg2GaF8", "space_group": "P2/m", "property": "relaxed structure and formation energy", "method": {"name": "r²SCAN", "program": "our DFT code", "known_error": "On oxides and halides in our tests, it missed measured formation enthalpies by 0.07 eV per atom and volumes by 1% on average. Its competing phases and elements may have used any of our builds. Put on one zero, their energies agreed within 0.13 meV per atom in nine of ten, but about one magnetic run in fifty ended in another state."}, "notes": ["A learned potential took the relaxation's first steps, and DFT finished it. No distortion of lower symmetry was looked for, except any that an order of spins or orbitals brings, so the crystal may be unstable against one.", "The values with spin–orbit coupling rest on a further run, with no atom moved. All the others leave it out. In our tests on six compounds, our DFT code and VASP differed by 0.01 eV per atom on average in the coupling's effect on the formation energy.", "The hull is built from a list of measured and predicted phases of these elements, in the same method. Most of those were relaxed by a learned potential and then loosely by DFT, which in a few left the potential's cell as it was.", "A label such as F1 counts that element's sites, in the structure's order.", "The formation energy is relative to bcc Na, solid Hg, α-Ga and F₂ molecules.", "Our list of phases has no other structure of this formula, so none was compared.", "The gap of a halide in r²SCAN is typically 25 to 35% too narrow, by our tests.", "With spin–orbit coupling a gap in r²SCAN is usually too narrow, so it needn't be nearer the real one than the gap without."], "structure": {"cell": {"a": 4.994, "b": 6.937, "c": 5.034, "beta": 90.47}, "sites": [["Na", "1a", 0, 0, 0], ["Hg", "2l", 0.5, 0.2533, 0.5], ["Ga", "1b", 0, 0.5, 0], ["F", "2m", 0.2784, 0, 0.3299], ["F", "2n", 0.2492, 0.5, 0.2963], ["F", "4o", 0.1974, 0.2992, 0.8417]], "relaxed_in": "r²SCAN", "before_relaxation": {"source": "a calculated one from the Alexandria database", "space_group": "P2/m", "cell": {"a": 5.069, "b": 7.052, "c": 5.168, "beta": 90.34}, "sites": [["Na", "1a", 0, 0, 0], ["Hg", "2l", 0.5, 0.2531, 0.5], ["Ga", "1b", 0, 0.5, 0], ["F", "2m", 0.2944, 0, 0.314], ["F", "2n", 0.2654, 0.5, 0.2835], ["F", "4o", 0.1863, 0.299, 0.8317]]}}, "values": {"formation_energy_eV_per_atom": -2.254, "energy_above_hull_meV_per_atom": 42, "cohesive_energy_eV_per_atom": 3.24, "band_gap_eV": 2.51, "gap_is_direct": true, "least_direct_gap_eV": 2.51, "density_g_per_cm3": 6.15, "volume_Å3_per_atom": 14.53, "magnetic_order": "none", "formation_energy_with_spin_orbit_eV_per_atom": -2.244, "band_gap_with_spin_orbit_eV": 2.4, "least_direct_gap_with_spin_orbit_eV": 2.4, "dimensions_of_bonding": 3, "is_polar": false, "nearest_neighbours_Å": {"Ga–F": 1.89, "Na–F": 2.16, "Hg–F": 2.24}, "neighbours": {"Na": "6 F (2 at 2.16 and 4 at 2.43 Å, the nearest two 180° apart)", "Hg": "6 F (2 at 2.24, 2 at 2.32 and 2 at 2.35 Å) [HgF₆ octahedron, angles 77 to 98°]", "Ga": "6 F (4 at 1.89 and 2 at 1.93 Å) [GaF₆ octahedron, angles 85 to 95°]", "F1": "1 Na at 2.16 Å and 2 Hg at 2.24 Å", "F2": "1 Ga at 1.93 Å and 2 Hg at 2.35 Å", "F3": "1 Ga at 1.89 Å, 1 Hg at 2.32 Å and 1 Na at 2.43 Å"}, "shortest_distances_of_other_pairs_Å": {"Hg–Hg": 3.42, "Na–Ga": 3.47, "Hg–Ga": 3.92, "Na–Hg": 3.94}, "lowest_mixture_of_other_formulas": [{"formula": "HgF2", "space_group": "Fm-3m", "share_of_atoms": 0.5, "formation_energy_eV_per_atom": -1.614, "structure_is_from": "the Materials Project"}, {"formula": "NaGaF4", "space_group": "Pbcn", "share_of_atoms": 0.5, "formation_energy_eV_per_atom": -2.979, "structure_is_by_analogy": true}], "energy_above_that_mixture_meV_per_atom": 42}, "notes_on_the_results": {"notes": ["Through its 6 F, Na shares edges with 2 Ga, and corners with 8 Hg. Through its 6 F, Hg shares edges with 2 Hg, and corners with 4 Na and 4 Ga. Through its 6 F, Ga shares edges with 2 Na, and corners with 8 Hg.", "No moments survive from a start with parallel spins.", "The band gap is direct, at Γ. The valence bands are as high at a point near k = (0.05, 0, 0.25), to within 0.01 eV. Here k is in the reciprocal axes of the conventional cell."]}, "run_times": {"relaxation_and_ground_state": ["The learned potential PET-MAD, first guess at the structure, which DFT may not use (12 atoms): 15 s on 4 vCPUs (AMD EPYC).", "Our DFT code, r²SCAN single point, 3 runs (12 atoms): from 10 s (36 k-points) to 20 s (216 k-points) on 4 vCPUs (Intel Xeon), summing to 45 s.", "Our DFT code, r²SCAN relaxation (12 atoms, 60 k-points, 10 steps): 28 s on 4 vCPUs (Intel Xeon).", "Our DFT code, r²SCAN single point with band energies (12 atoms, 60 k-points, bands at 124 k-points): 7 s on 16 vCPUs (Intel Xeon).", "Our DFT code, r²SCAN single point with band energies (12 atoms, 60 k-points, bands at 22 k-points): 17 s on 4 vCPUs (Intel Xeon).", "Our DFT code, r²SCAN+SOC single point with band energies, 2 runs (12 atoms, 36 k-points): 8 s (bands at 13 k-points) and 8 s (with a search for the band edges over many further k-points) on 16 vCPUs (Intel Xeon).", "Together these used 13 vCPU-minutes."]}}